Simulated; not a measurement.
{"formula": "K3YSi2O7", "space_group": "P6_3/mmc", "property": "orbital make-up of the electronic states", "method": {"name": "r²SCAN, with Löwdin's projections of the states", "program": "our DFT code", "known_error": "In our tests on 61 crystals, our DFT code and VASP agreed within 0.05 eV on a centre and 1 point on a share nine times in ten, but another choice of orbitals often changes a share by 10 to 60% of itself, and typically moves a centre by 0.1 eV, or by 0.3 for an early metal's d and 0.7 for a metal's p."}, "notes": ["Our DFT code projects the states on free atoms' orbitals, made orthogonal by Löwdin's method, and our own script averages over energy, so counts and shares are approximate.", "A shell's centre is the mean energy of the middle 80% of its filled states, over all its element's atoms, and its marks are the means around their 10% and 90% points. Its count includes its share of the bonds, so a formally empty shell has one too.", "What a shell has below the lowest energy that is counted, as in the 2s bands of N, O and F, is left out, so its count can be short.", "Energies are from the valence-band top, and states are counted down to −12 eV, or −17 for K 3p. A shell may have gaps between its marks, so its centre is a mean and needn't be a level. Weight in a distant band can pull a mark far out, and the centre too.", "The shares of the highest filled and the lowest empty state are means over any states that are degenerate with them. Those within 0.3 eV can differ, since a flatter band nearby can outweigh that state.", "The d shell of Y is wide enough to take in part of the neighbours' states, so its weight in the filled states can be too high.", "The remaining notes are on the crystal's structure and ground state.", "The gap in r²SCAN is typically 20 to 30% too narrow, by our tests."], "caution": "Some of these results are doubtful; see the notes after them.", "structure": {"cell": {"a": 5.775, "c": 14.102}, "sites": [["K", "2b", 0, 0, 0.25], ["K", "4f", "1/3", "2/3", 0.5882], ["Y", "2a", 0, 0, 0], ["Si", "4f", "1/3", "2/3", 0.133], ["O", "2c", "1/3", "2/3", 0.25], ["O", "12k", 0.1795, 0.359, 0.0965]], "relaxed_in": "r²SCAN", "starting_structure": "a calculated one from the Materials Cloud three-dimensional crystals database, as copied in the data set Massive Atomic Diversity"}, "values": {"filled_shells": {"K 3p": {"electrons_per_atom": 6.0, "centre_eV": -12.02, "lower_mark_eV": -12.2, "upper_mark_eV": -11.8}, "Y 4d": {"electrons_per_atom": 1.2, "centre_eV": -2.71, "lower_mark_eV": -4.8, "upper_mark_eV": -1.1}, "Si 3p": {"electrons_per_atom": 0.9, "centre_eV": -3.7, "lower_mark_eV": -6.1, "upper_mark_eV": -1.9}, "O 2p": {"electrons_per_atom": 5.2, "centre_eV": -2.13, "lower_mark_eV": -4.8, "upper_mark_eV": -0.5}}, "shares_within_0.3_eV_of_the_valence_band_top_percent": {"O 2p": 98, "the rest": 1}, "shares_within_0.3_eV_of_the_conduction_band_bottom_percent": {"O 2p": 2, "Si 3p": 2, "Y 4d": 1, "the rest": 95}, "shares_of_the_highest_filled_state_percent": {"O 2p": 99, "the rest": 1}, "shares_of_the_lowest_empty_state_percent": {"Y 4d": 2, "Si 3p": 1, "the rest": 97}}, "ground_state": {"method": "r²SCAN", "program": "our DFT code", "energy_above_hull_meV_per_atom": 0, "magnetic_order": "none"}, "notes_on_the_results": {"notes": ["The highest energy at which K 3p holds most of the states is −11.74 eV, and the next band begins 3.90 eV above that.", "The rest of the states lies in shells that aren't named, such as most elements' outer s, or in no orbital, as between the atoms. At the conduction-band bottom it is so large that the named shells are a poor description. Most metals' empty p shells aren't projected on, so their neighbours' counts and shares take in part of that weight."]}, "run_times": {"this_property": ["Our DFT code, r²SCAN single point with density of states (26 atoms, 75 k-points, 484-point k-mesh for the density of states): 18 s on 16 vCPUs (AMD EPYC)."]}}